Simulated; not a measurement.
{"formula": "Eu3(BO3)2", "space_group": "C2/c", "property": "band gap", "method": {"name": "HSE06, without phonons or spin–orbit coupling", "program": "our DFT code", "known_error": "In our tests on three rock-salt chalcogenides of divalent europium, HSE06's gap was 1 to 1.5 eV narrower than the measured one, and we have no test on its other compounds."}, "notes": ["With divalent europium this gap depends on the code: VASP's is usually about 0.3 eV narrower than our DFT code's.", "HSE06 with spin–orbit coupling isn't set up here for magnets.", "The remaining notes are on the crystal's structure and ground state.", "r²SCAN can make the volume of a compound of divalent Eu 5% too small.", "r²SCAN puts europium's filled 4f states too high, so the real gap may be much wider than r²SCAN's.", "r²SCAN can choose the wrong magnetic order, or give one to a crystal that really has none."], "caution": "The crystal's structure or ground state is in some doubt; see the notes after the results.", "structure": {"cell": {"a": 9.663, "b": 9.057, "c": 6.851, "beta": 99.03}, "sites": [["Eu", "4e", 0, 0.1155, 0.25], ["Eu", "8f", 0.187, 0.4381, 0.0669], ["B", "8f", 0.1375, 0.2432, 0.6261], ["O", "8f", 0.0461, 0.3267, 0.4952], ["O", "8f", 0.1374, 0.0905, 0.6127], ["O", "8f", 0.2353, 0.3124, 0.7663]], "relaxed_in": "r²SCAN", "starting_structure": "a measured one from the Crystallography Open Database"}, "values": {"band_gap_eV": 2.36, "gap_type": "direct", "valence_top_at": "Γ", "conduction_bottom_at": "Γ", "least_direct_gap_eV": 2.36, "band_gap_with_spin_orbit_eV": null}, "ground_state": {"method": "r²SCAN", "program": "our DFT code", "energy_above_hull_meV_per_atom": 2, "band_gap_eV": 0.58, "magnetic_order": "ferromagnetic"}, "notes_on_the_results": {"notes": ["Both edges belong to the majority spin.", "The remaining notes are on the crystal's structure and ground state.", "The crystal's relaxation began in space group R-3c with 22 atoms in the primitive cell, and didn't keep that symmetry.", "One compound that might be among its lowest competing phases, Eu₁₂O₃(BO₃)₈ (structure by analogy, space group P-62m, with 47 atoms in its primitive cell), went uncalculated, so the energy above the hull may be too low.", "Going by its formulas, the lowest mixture of competing phases holds more trivalent Eu than the crystal does. r²SCAN binds that ion too weakly, and so puts the crystal too low against that mixture."]}, "run_times": {"this_property": ["Our DFT code, HSE06 single point with band energies (22 atoms, 30 k-points, bands at 4 k-points, spin-polarised): 60 s on 16 vCPUs (AMD EPYC)."]}}